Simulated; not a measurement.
{"formula": "La4SnTe3", "space_group": "I4/mmm", "property": "relaxed structure and formation energy", "method": {"name": "r²SCAN+rVV10", "program": "dft", "known_error": "On compounds with a large volume per atom in our tests, it missed measured formation enthalpies by 0.06 eV per atom and volumes by 1.7% on average. Its competing phases and elements may have used one too. Put on one zero, their energies agreed within 0.13 meV per atom in nine of ten, but about one magnetic run in fifty ended in another state."}, "notes": ["A learned potential took the relaxation's first steps, and DFT finished it. No distortion of lower symmetry was looked for, except any that an order of spins or orbitals brings, so the crystal may be unstable against one.", "The values with spin–orbit coupling rest on a further run, with no atom moved. All the others leave it out.", "The hull is built from a list of measured and predicted phases of these elements, in the same method. Most of those were relaxed by a learned potential and then loosely by DFT, which in a few left the potential's cell as it was.", "The states at the Fermi level are averaged over about 0.1 eV.", "A label such as La1 counts that element's sites, in the structure's order.", "The formation energy is relative to double hcp La, grey Sn and trigonal Te.", "Our list of phases has no other structure of this formula, so none was compared."], "values": {"formation_energy_eV_per_atom": -1.673, "energy_above_hull_meV_per_atom": 0, "cohesive_energy_eV_per_atom": 5.16, "band_gap_eV": 0.0, "states_at_fermi_level_per_eV_per_atom": 0.45, "unenhanced_sommerfeld_coefficient_mJ_per_K2_per_mol_of_atoms": 1.05, "density_g_per_cm3": 6.41, "volume_Å3_per_atom": 34.22, "magnetic_order": "none", "formation_energy_with_spin_orbit_eV_per_atom": -1.67, "band_gap_with_spin_orbit_eV": 0.0, "states_at_fermi_level_with_spin_orbit_per_eV_per_atom": 0.45, "dimensions_of_bonding": 3, "is_polar": false, "nearest_neighbours_Å": {"La–Sn": 3.19, "La–Te": 3.25}, "neighbours": {"La1": "2 Sn at 3.25 Å and 4 Te at 3.25 Å", "La2": "1 Sn at 3.19 Å and 5 Te (4 at 3.25 and 1 at 3.30 Å)", "Sn": "6 La (2 at 3.19 and 4 at 3.25 Å) [octahedron]", "Te1": "6 La (4 at 3.25 and 2 at 3.30 Å)", "Te2": "6 La at 3.25 Å"}, "lowest_mixture_of_other_formulas": [{"formula": "La5SnTe4", "space_group": "I4/m", "share_of_atoms": 0.625, "formation_energy_eV_per_atom": -1.708, "structure_is_from": "OQMD"}, {"formula": "La3SnTe2", "space_group": "C2/c", "share_of_atoms": 0.375, "formation_energy_eV_per_atom": -1.605, "structure_is_from": "Alexandria"}], "energy_above_that_mixture_meV_per_atom": -3}, "structure": {"cell": {"a": 6.491, "c": 12.998}, "sites": [["La", "4c", 0, 0.5, 0], ["La", "4e", 0, 0, 0.2458], ["Sn", "2a", 0, 0, 0], ["Te", "2b", 0, 0, 0.5], ["Te", "4d", 0, 0.5, 0.25]], "relaxed_in": "r²SCAN+rVV10", "before_relaxation": {"source": "a calculated one, made by putting other elements into a structure from the Materials Project or the Crystallography Open Database and relaxing it with the learned potential PET-OMat", "space_group": "I4/mmm", "cell": {"a": 6.512, "c": 13.044}, "sites": [["La", "4c", 0, 0.5, 0], ["La", "4e", 0, 0, 0.2461], ["Sn", "2a", 0, 0, 0], ["Te", "2b", 0, 0, 0.5], ["Te", "4d", 0, 0.5, 0.25]]}}, "notes_on_the_results": {"notes": ["Through its 4 Te, La1 shares edges with 4 La, and corners with 12 La (La–Te–La 89 to 180°). Through its 5 Te, La2 shares edges with 8 La, and corners with 9 La (La–Te–La 89 to 180°). That count leaves out Sn.", "The relaxed crystal is itself among the listed phases, one from Alexandria.", "No lower state came from starting with parallel spins."]}, "run_times": {"relaxation_and_ground_state": ["The learned potential PET-MAD, first guess at the structure, which DFT may not use (8 atoms): 11 s on 4 vCPUs (AMD EPYC).", "r²SCAN+rVV10 single point, 5 runs (8 atoms): from 9 s (32 k-points, spin-polarised) to 17 s (147 k-points, spin-polarised, light settings) on 4 vCPUs, summing to 61 s.", "r²SCAN+rVV10 relaxation (8 atoms, 147 k-points, 4 steps): 26 s on 4 vCPUs (Intel Xeon Platinum 8488C).", "r²SCAN+rVV10 single point with band energies (8 atoms, 200 k-points, bands at 90 k-points): 28 s on 4 vCPUs (Intel Xeon 6975P-C).", "r²SCAN+rVV10 single point with density of states (8 atoms, 75 k-points, 600-point k-mesh for the density of states): 28 s on 4 vCPUs (Intel Xeon Platinum 8488C).", "r²SCAN+rVV10+SOC single point with density of states (8 atoms, 75 k-points, 600-point k-mesh for the density of states): 4 s on one H100 GPU.", "Together these used 10 vCPU-minutes and 4 s of an H100."]}}